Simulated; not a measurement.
{"formula": "Ca2P", "space_group": "Fm-3m", "property": "plasma frequency and Fermi velocity", "method": {"name": "r²SCAN+rVV10", "program": "The DFT code and BoltzTraP2 26.3.1", "known_error": "In our tests on 28 metals, its plasma frequencies missed the measured ones by 13% in the median and were mostly too high, most of all in the magnets Fe and FeSn, at 1.7 and 2.6 times the measured."}, "notes": ["BoltzTraP2 interpolated the bands from 104 irreducible k-points. The sums over the Fermi surface are at 300 K, without spin–orbit coupling. The plasma frequency is Drude's, unscreened. All electrons are taken to have one mean free path λ, which isn't calculated. Correlations that make electrons heavier are left out."], "values": {"plasma_frequency_eV": 3.43, "rms_fermi_velocity_1e5_m_per_s": 5.64, "resistivity_times_mean_free_path_1e-16_ohm_m2": 23.6}, "structure": {"cell": {"a": 6.789}, "sites": [["Ca", "8c", 0.25, 0.25, 0.25], ["P", "4a", 0, 0, 0]], "relaxed_in": "r²SCAN+rVV10", "starting_structure": "a calculated one from the Alexandria database"}, "ground_state": {"method": "r²SCAN+rVV10", "program": "dft", "energy_above_hull_meV_per_atom": 56, "magnetic_order": "none"}, "notes_on_the_results": {"notes": ["On their own k-mesh, these sums have 0.37 states per eV and atom at the Fermi level."]}, "run_times": {"this_property": ["r²SCAN+rVV10 single point with band energies, 3 runs (3 atoms, 8×8×8 k-mesh): from 5 s (bands at 45 k-points) to 7 s (bands at 320 k-points) on 4 vCPUs (AMD EPYC), summing to 17 s.", "BoltzTraP2, band interpolation and Boltzmann transport, 2 runs (3 atoms, 1 band): 3 s (45 irreducible k-points) and 4 s (104 irreducible k-points) on 4 vCPUs (Intel Xeon).", "Together these used 96 vCPU-seconds."]}}